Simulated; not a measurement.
{"formula": "CaB3O4(OH)3·H2O", "space_group": "P2_1", "property": "electric field gradients and quadrupole couplings", "method": {"name": "r²SCAN", "program": "dft", "known_error": "In our tests on 74 crystals, 83 quadrupole couplings of various elements lay typically 10% from the measured ones, and within 25% four times in five, though small ones can be far off."}, "notes": ["The gradients are for atoms at rest. Vzz is the tensor's principal value of largest size. A coupling is the size of eQVzz/h, for the isotope's tabulated quadrupole moment Q (Stone, IAEA, INDC(NDS)-0833, 2021). A site's number counts its element's sites in the structure's order.", "Our tests had no ²H. Where water or a CH₃, NH₃ or NH₄ group turns, a measured coupling is an average, and can be far smaller.", "The remaining notes are on the crystal's structure and ground state.", "The gap in r²SCAN is typically 20 to 30% too narrow, by our tests."], "caution": "Some of these results are doubtful; see the notes after them.", "structure": {"cell": {"a": 6.063, "b": 11.203, "c": 8.726, "beta": 110.3}, "sites": [["Ca", "2a", 0.2389, -0.0004, 0.3852], ["Ca", "2a", 0.2359, 0.0806, 0.8842], ["H", "2a", 0.1782, 0.6833, 0.0615], ["H", "2a", 0.1549, 0.3652, 0.6372], ["H", "2a", 0.2016, 0.2645, 0.3279], ["H", "2a", 0.1945, 0.8147, 0.8208], ["H", "2a", 0.2663, 0.7565, 0.3174], ["H", "2a", 0.3637, 0.2061, 0.1687], ["H", "2a", 0.3627, 0.869, 0.6682], ["H", "2a", 0.4691, 0.2844, 0.7806], ["H", "2a", 0.4772, 0.8095, 0.0396], ["H", "2a", 0.472, 0.2634, 0.5512], ["B", "2a", 0.0009, 0.7353, 0.5279], ["B", "2a", -0.0018, 0.3382, 0.029], ["B", "2a", 0.1828, 0.5704, 0.4184], ["B", "2a", 0.185, 0.4962, 0.9149], ["B", "2a", 0.3365, 0.6162, 0.712], ["B", "2a", 0.3361, 0.4565, 0.2113], ["O", "2a", 0.0134, 0.1369, 0.5907], ["O", "2a", 0.0127, 0.9323, 0.0937], ["O", "2a", 0.0277, 0.7193, 0.0464], ["O", "2a", 0.01, 0.3527, 0.5473], ["O", "2a", 0.2059, 0.2133, 0.4209], ["O", "2a", 0.1826, 0.5311, 0.2708], ["O", "2a", 0.183, 0.5397, 0.7687], ["O", "2a", 0.1988, 0.8657, 0.9138], ["O", "2a", 0.227, 0.3409, 0.162], ["O", "2a", 0.224, 0.7317, 0.6636], ["O", "2a", 0.3573, 0.5186, 0.0623], ["O", "2a", 0.3616, 0.5562, 0.5635], ["O", "2a", 0.4052, 0.806, 0.3594], ["O", "2a", 0.4008, 0.2729, 0.8666], ["O", "2a", 0.4286, 0.9492, 0.6683], ["O", "2a", 0.4285, 0.1255, 0.1677]], "relaxed_in": "r²SCAN", "starting_structure": "a measured one from the Crystallography Open Database"}, "values": {"sites": {"Ca1": {"Vzz_1e21_V_per_m2": 2.81, "asymmetry": 0.25, "isotope": "43Ca", "quadrupole_coupling_size_MHz": 2.77, "highest_NQR_line_MHz": 0.59}, "Ca2": {"Vzz_1e21_V_per_m2": 2.86, "asymmetry": 0.13, "isotope": "43Ca", "quadrupole_coupling_size_MHz": 2.82, "highest_NQR_line_MHz": 0.603}, "H1": {"Vzz_1e21_V_per_m2": 4.19, "asymmetry": 0.07, "isotope": "2H", "quadrupole_coupling_size_MHz": 0.29, "highest_NQR_line_MHz": 0.222}, "H2": {"Vzz_1e21_V_per_m2": 4.27, "asymmetry": 0.1, "isotope": "2H", "quadrupole_coupling_size_MHz": 0.295, "highest_NQR_line_MHz": 0.229}, "H3": {"Vzz_1e21_V_per_m2": 3.12, "asymmetry": 0.09, "isotope": "2H", "quadrupole_coupling_size_MHz": 0.216, "highest_NQR_line_MHz": 0.166}, "H4": {"Vzz_1e21_V_per_m2": 3.16, "asymmetry": 0.09, "isotope": "2H", "quadrupole_coupling_size_MHz": 0.218, "highest_NQR_line_MHz": 0.168}, "H5": {"Vzz_1e21_V_per_m2": 4.08, "asymmetry": 0.1, "isotope": "2H", "quadrupole_coupling_size_MHz": 0.282, "highest_NQR_line_MHz": 0.218}, "H6": {"Vzz_1e21_V_per_m2": 3.12, "asymmetry": 0.1, "isotope": "2H", "quadrupole_coupling_size_MHz": 0.216, "highest_NQR_line_MHz": 0.167}, "H7": {"Vzz_1e21_V_per_m2": 3.25, "asymmetry": 0.1, "isotope": "2H", "quadrupole_coupling_size_MHz": 0.225, "highest_NQR_line_MHz": 0.174}, "H8": {"Vzz_1e21_V_per_m2": 3.23, "asymmetry": 0.13, "isotope": "2H", "quadrupole_coupling_size_MHz": 0.223, "highest_NQR_line_MHz": 0.175}, "H9": {"Vzz_1e21_V_per_m2": 3.38, "asymmetry": 0.11, "isotope": "2H", "quadrupole_coupling_size_MHz": 0.234, "highest_NQR_line_MHz": 0.181}, "H10": {"Vzz_1e21_V_per_m2": 2.9, "asymmetry": 0.12, "isotope": "2H", "quadrupole_coupling_size_MHz": 0.201, "highest_NQR_line_MHz": 0.156}, "B1": {"Vzz_1e21_V_per_m2": -0.36, "asymmetry": 0.98, "isotope": "11B", "quadrupole_coupling_size_MHz": 0.352, "highest_NQR_line_MHz": 0.202}, "B2": {"Vzz_1e21_V_per_m2": -0.26, "asymmetry": 0.85, "Vzz_axis": "at 38° to its shortest bond (to O)", "isotope": "11B", "quadrupole_coupling_size_MHz": 0.252, "highest_NQR_line_MHz": 0.14}, "B3": {"Vzz_1e21_V_per_m2": 2.47, "asymmetry": 0.1, "Vzz_axis": "at 87° to its shortest bond (to O)", "isotope": "11B", "quadrupole_coupling_size_MHz": 2.43, "highest_NQR_line_MHz": 1.22}, "B4": {"Vzz_1e21_V_per_m2": 2.51, "asymmetry": 0.03, "Vzz_axis": "at 89° to its shortest bond (to O)", "isotope": "11B", "quadrupole_coupling_size_MHz": 2.47, "highest_NQR_line_MHz": 1.23}, "B5": {"Vzz_1e21_V_per_m2": -0.42, "asymmetry": 0.49, "Vzz_axis": "at 28° to its shortest bond (to O)", "isotope": "11B", "quadrupole_coupling_size_MHz": 0.41, "highest_NQR_line_MHz": 0.213}, "B6": {"Vzz_1e21_V_per_m2": -0.47, "asymmetry": 0.45, "Vzz_axis": "at 32° to its shortest bond (to O)", "isotope": "11B", "quadrupole_coupling_size_MHz": 0.464, "highest_NQR_line_MHz": 0.24}, "O1": {"Vzz_1e21_V_per_m2": 7.96, "asymmetry": 0.55, "isotope": "17O", "quadrupole_coupling_size_MHz": 4.93, "highest_NQR_line_MHz": 1.4}, "O2": {"Vzz_1e21_V_per_m2": 7.91, "asymmetry": 0.61, "isotope": "17O", "quadrupole_coupling_size_MHz": 4.89, "highest_NQR_line_MHz": 1.38}, "O3": {"Vzz_1e21_V_per_m2": 12.7, "asymmetry": 0.77, "isotope": "17O", "quadrupole_coupling_size_MHz": 7.87, "highest_NQR_line_MHz": 2.16}, "O4": {"Vzz_1e21_V_per_m2": 12.5, "asymmetry": 0.86, "isotope": "17O", "quadrupole_coupling_size_MHz": 7.72, "highest_NQR_line_MHz": 2.09}, "O5": {"Vzz_1e21_V_per_m2": 10.0, "asymmetry": 0.85, "isotope": "17O", "quadrupole_coupling_size_MHz": 6.21, "highest_NQR_line_MHz": 1.69}, "O6": {"Vzz_1e21_V_per_m2": 9.33, "asymmetry": 0.12, "isotope": "17O", "quadrupole_coupling_size_MHz": 5.78, "highest_NQR_line_MHz": 1.73}, "O7": {"Vzz_1e21_V_per_m2": 9.27, "asymmetry": 0.13, "isotope": "17O", "quadrupole_coupling_size_MHz": 5.74, "highest_NQR_line_MHz": 1.72}, "O8": {"Vzz_1e21_V_per_m2": 10.3, "asymmetry": 0.85, "isotope": "17O", "quadrupole_coupling_size_MHz": 6.37, "highest_NQR_line_MHz": 1.73}, "O9": {"Vzz_1e21_V_per_m2": 8.26, "asymmetry": 0.97, "isotope": "17O", "quadrupole_coupling_size_MHz": 5.11, "highest_NQR_line_MHz": 1.36}, "O10": {"Vzz_1e21_V_per_m2": 8.47, "asymmetry": 0.95, "isotope": "17O", "quadrupole_coupling_size_MHz": 5.24, "highest_NQR_line_MHz": 1.4}, "O11": {"Vzz_1e21_V_per_m2": 7.53, "asymmetry": 0.23, "isotope": "17O", "quadrupole_coupling_size_MHz": 4.66, "highest_NQR_line_MHz": 1.38}, "O12": {"Vzz_1e21_V_per_m2": 7.62, "asymmetry": 0.26, "isotope": "17O", "quadrupole_coupling_size_MHz": 4.72, "highest_NQR_line_MHz": 1.4}, "O13": {"Vzz_1e21_V_per_m2": -12.8, "asymmetry": 0.96, "isotope": "17O", "quadrupole_coupling_size_MHz": 7.95, "highest_NQR_line_MHz": 2.12}, "O14": {"Vzz_1e21_V_per_m2": -12.4, "asymmetry": 0.81, "isotope": "17O", "quadrupole_coupling_size_MHz": 7.66, "highest_NQR_line_MHz": 2.09}, "O15": {"Vzz_1e21_V_per_m2": 10.7, "asymmetry": 0.88, "isotope": "17O", "quadrupole_coupling_size_MHz": 6.63, "highest_NQR_line_MHz": 1.79}, "O16": {"Vzz_1e21_V_per_m2": 10.6, "asymmetry": 0.86, "isotope": "17O", "quadrupole_coupling_size_MHz": 6.54, "highest_NQR_line_MHz": 1.77}}}, "ground_state": {"method": "r²SCAN", "program": "dft", "energy_above_hull_meV_per_atom": 1, "magnetic_order": "none"}, "notes_on_the_results": {"notes": ["By Löwdin's projections, B3's p orbital along the axis of Vzz holds 0.54 electrons, and the two across it 0.62 each on average; B4's p orbital along the axis of Vzz holds 0.53 electrons, and the two across it 0.62 each on average; B6's p orbital along the axis of Vzz holds 0.59 electrons, and the two across it 0.58 each on average. These counts move charge from anions to cations, so they compare only between sites with like neighbours, and to about 0.03 electron. In our tests an imbalance of under 0.2 electron followed the gradient poorly.", "Where the asymmetry is near 1, Vzz's sign and axis say little."]}, "run_times": {"this_property": ["r²SCAN single point with electric field gradients (68 atoms, 90 k-points): 42 s on 16 vCPUs (Intel Xeon).", "r²SCAN single point (68 atoms, 90 k-points): 80 s on 16 vCPUs (Intel Xeon).", "Together these used 33 vCPU-minutes."]}}